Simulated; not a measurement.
{"formula": "Lu2CdSe4", "space_group": "Fd-3m", "property": "band gap under pressure", "method": {"name": "r²SCAN+rVV10, from cells of slightly less and more volume with the shape and atoms relaxed, at 0 K", "program": "dft", "known_error": "In our tests of r²SCAN on nine mostly stiff crystals without moments, the gap's dE/d ln V was on average 1.0 eV from the measured one and its dE/dP 7 meV per GPa, though a soft crystal's error per GPa can be many times that."}, "caution": "The crystal's structure or ground state is in some doubt; see the notes after the results.", "values": {"gap_slope_with_pressure_meV_per_GPa": -18.6, "gap_slope_with_log_volume_eV": 1.18, "least_direct_gap_slope_with_log_volume_eV": 1.18, "hydrostatic_bulk_modulus_GPa": 63.3}, "structure": {"origin_choice": 2, "cell": {"a": 11.498}, "sites": [["Lu", "16c", 0, 0, 0], ["Cd", "8b", 0.375, 0.375, 0.375], ["Se", "32e", 0.2426, 0.2426, 0.2426]], "relaxed_in": "r²SCAN+rVV10", "starting_structure": "a calculated one from the Materials Project"}, "ground_state": {"method": "r²SCAN+rVV10", "program": "dft", "energy_above_hull_meV_per_atom": 0, "band_gap_eV": 1.05, "magnetic_order": "none"}, "notes_on_the_results": {"notes": ["With 2% less and more volume (steps of 0.02 in ln V), and the shape and atoms relaxed, the pressure changes by +1.32 and −1.21 GPa, which is a bulk modulus of 63.3 GPa.", "The r²SCAN+rVV10 gap changes by −27 meV when squeezed and by +21 meV when stretched, so dE/d ln V is 1.18 eV and dE/dP is −18.6 meV per GPa.", "The gap stays direct, so the least direct gap has nearly the same slope.", "The remaining notes are on the crystal's structure and ground state.", "At its size, the gap in r²SCAN+rVV10 is typically 20 to 40% too narrow, by our tests, and can be under half the real one."]}, "run_times": {"this_property": ["r²SCAN+rVV10 relaxation in a fixed cell, 3 runs (14 atoms, 5×5×5 k-mesh, 3 steps): 12 to 14 s each on 16 vCPUs (AMD EPYC), summing to 39 s.", "r²SCAN+rVV10 single point with band energies, 3 runs (14 atoms, 3×3×3 k-mesh, bands at 8 k-points): 14 to 16 s each on 4 vCPUs (AMD EPYC), summing to 45 s.", "Together these used 13 vCPU-minutes."]}}